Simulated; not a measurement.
{"formula": "RbAu5", "space_group": "P6/mmm", "property": "Seebeck coefficient against doping and temperature", "of": {"carriers": "electrons"}, "method": {"name": "Boltzmann equation at a constant relaxation time, on r²SCAN's bands with spin–orbit coupling", "program": "The DFT code and BoltzTraP2 26.3.1", "known_error": "In our tests on six undoped semimetals at 300 K, it had the wrong sign in four, and missed the measured coefficients by 9 to 177 μV/K. In later tests with the DFT code on ScAs and WSi₂, whose bands overlap by over 1 eV, it had the right signs, and missed their small coefficients by up to 7 μV/K. Our only test on a doped crystal whose bands overlap by over 0.1 eV in r²SCAN was Cu₃SbSe₄, which is really a semiconductor, and there it missed measured coefficients by up to 340 μV/K."}, "notes": ["Each mass is that of one parabolic band with as many electrons and the same conductivity or Seebeck coefficient. Those are of the electrons alone, and count the undoped crystal's own among them.", "The values without an axis are for grains of all orientations side by side.", "While one sign of carrier conducts, the coefficient depends on how the relaxation time changes with energy, and not on its length. The second set of values has scattering in proportion to the density of states, which in doped crystals missed measurements by more, nearly always falling short, and sometimes had the wrong sign. Among undoped semimetals it had the measured sign in CoSi, NbP, NbAs, TaAs and ScAs, but on r²SCAN's bands not in Fe₂VAl.", "Doping only moves the Fermi level in the static crystal's bands, which is crude at 10²¹ per cm³. Phonon drag and polarons are left out, and whether the crystal can be so doped or so heated isn't calculated."], "caution": "Some of these results are doubtful; see the notes after them.", "structure": {"cell": {"a": 5.843, "c": 4.461}, "sites": [["Rb", "1a", 0, 0, 0], ["Au", "2c", "1/3", "2/3", 0], ["Au", "3g", 0.5, 0, 0.5]], "relaxed_in": "r²SCAN", "starting_structure": "a measured one from the Crystallography Open Database"}, "values": {"seebeck_coefficient_microvolt_per_K": null}, "ground_state": {"method": "r²SCAN", "program": "dft", "energy_above_hull_meV_per_atom": 0, "magnetic_order": "none"}, "notes_on_the_results": {"notes": ["The interpolation puts a band edge 40 meV beyond every calculated level, which is more than our check allows. So the figures are only a guide, and aren't counted as this crystal's values.", "The undoped crystal's own electrons and holes change the coefficient by 10 μV/K or more up to 10²¹ per cm³ at 300 K, up to 10²¹ at 600 K and up to 10²¹ at 900 K, and the second set's often at heavier doping and lower temperature too. Those values, of which some even have their sign reversed, hang on the overlap, and on giving electrons and holes the same relaxation time. r²SCAN can close a real gap.", "The bands have an overlap of 1.55 eV, against an overlap of 1.91 eV without spin–orbit coupling. A narrow gap or an overlap can change much with the method, and these results with it.", "Within 0.3 eV of their bottom, the conduction bands have minima at H (2 valleys) and at L (3 valleys, 0.21 eV higher). Valleys with a barrier of under 15 meV between them count as one.", "BoltzTraP2 interpolated the bands from 744 k-points that symmetry leaves distinct, and misses further points in and around the overlap by about 11 meV.", "If the real crystal has a gap, even HSE06 may leave it too narrow or closed, since the structure was relaxed without one, which can move the bonds that set it.", "The undoped values hang on the overlap, and the coefficient above all on the assumption that electrons and holes have the same relaxation time. At 300, 600 and 900 K the two sets disagree even in its sign, so the bands alone don't settle it.", "The highest power factor is sought among the dopings of 10¹⁷ to 10²¹ per cm³ that give the coefficient the carriers' own sign, and leave the Fermi level within 0.5 eV of the overlap. At 300, 600 and 900 K it is still rising at one of those limits. At 300, 600 and 900 K its coefficient is under 100 μV/K in size, so the carriers' own conduction of heat would leave a poor thermoelectric."]}, "run_times": {"this_property": ["r²SCAN+SOC single point with band energies, 4 runs (6 atoms, 441 k-points): from 13 s (bands at 40 k-points) to 39 s (bands at 255 k-points) on 16 vCPUs (Intel Xeon), summing to 2.0 min.", "BoltzTraP2, band interpolation and Boltzmann transport (6 atoms, 7 bands, 744 irreducible k-points): 40 s on 4 vCPUs (AMD EPYC).", "BoltzTraP2, band interpolation and search for valleys (6 atoms, 7 bands, 744 irreducible k-points): 31 s on 4 vCPUs (AMD EPYC).", "Together these used 38 vCPU-minutes."]}}